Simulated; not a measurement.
{"formula": "KEuGeS4", "space_group": "P2_1", "property": "relaxed structure and ground state", "method": {"name": "PBEsol", "program": "dft", "in_general": "The crystal is relaxed with density functional theory in a plane-wave PAW code, using PBEsol, a GGA functional, with spin. DFT starts from a learned potential's guess (PET-MAD or PET-OMat) where that lies near the starting structure, and from the starting structure too where the guess goes far. A few collinear magnetic orders are tried wherever a moment survives, and the relaxation keeps the starting symmetry unless such an order lowers it. All this is at 0 K, for perfectly ordered crystals, without zero-point energy, spin–orbit coupling, a Hubbard U or long-range dispersion forces.", "caveats": ["PBEsol puts Eu's filled 4f levels too high, which narrows the gap of a compound of divalent Eu or closes it, and its volume can be 10% too small.", "The ground state's runs didn't search the filling of the open d or f shell, so a state of lower energy, perhaps with a gap, may have been missed."]}, "notes": ["PBEsol puts Eu's filled 4f levels too high, which narrows the gap of a compound of divalent Eu or closes it, and its volume can be 10% too small."], "caution": "Some of these results are doubtful; see the notes after them.", "values": {"volume_Å3_per_atom": 25.29, "density_g_per_cm3": 3.68, "formation_energy_eV_per_atom": -1.147, "band_gap_eV": 0.0, "magnetic_order": "ferromagnetic", "net_spin_moment_μB_per_formula_unit": 6.03, "largest_atomic_spin_moment_μB": 6.36}, "structure": {"cell": {"a": 6.59, "b": 6.507, "c": 8.667, "beta": 107.68}, "sites": [["K", "2a", 0.2333, 0, 0.4361], ["Eu", "2a", 0.2692, 0.9741, 0.9443], ["Ge", "2a", 0.2752, 0.514, 0.1793], ["S", "2a", 0.0721, 0.5699, 0.9275], ["S", "2a", 0.0788, 0.5181, 0.3421], ["S", "2a", 0.4741, 0.256, 0.7729], ["S", "2a", 0.482, 0.2374, 0.2111]], "relaxed_in": "PBEsol", "starting_structure": "a measured one from the Crystallography Open Database", "before_relaxation": {"space_group": "P2_1", "cell": {"a": 6.51, "b": 6.649, "c": 8.603, "beta": 107.8}, "sites": [["K", "2a", 0.2329, 0, 0.4361], ["Eu", "2a", 0.2698, 0.9822, 0.9475], ["Ge", "2a", 0.2792, 0.5165, 0.1792], ["S", "2a", 0.0729, 0.5746, 0.927], ["S", "2a", 0.0792, 0.5187, 0.3411], ["S", "2a", 0.4741, 0.2554, 0.7753], ["S", "2a", 0.4843, 0.2459, 0.2084]]}}, "measured": ["Measured at 167 K: a = 6.510 Å, b = 6.649 Å, c = 8.603 Å and β = 107.80° (Evenson and Dorhout, Inorganic Chemistry, 2001; COD 4319635). The relaxed volume is 0.1% smaller. In the measured cell, the relaxed fractional coordinates put every atom within 0.05 Å of its measured place."], "notes_on_the_results": {"notes": ["Relaxed KEuGeS₄: space group P2_1, 14 atoms in the primitive cell, 25.29 Å³ per atom, 3.68 g/cm³", "Neighbours: K has 8 S at 3.22 to 3.54 Å. Eu has 7 S at 2.84 to 2.93 Å. Ge has 4 S (1 at 2.19, 2 at 2.22 and 1 at 2.23 Å) [GeS₄ tetrahedron, angles 99 to 115°]. S1 has 1 Ge at 2.22 Å, 2 Eu at 2.86 and 2.92 Å and 1 K at 3.22 Å. S2 has 1 Ge at 2.19 Å, 1 Eu at 2.84 Å and 3 K (1 at 3.22, 1 at 3.32 and 1 at 3.54 Å). S3 and S4 have 1 Ge at 2.22 to 2.23 Å, 2 Eu at 2.87 to 2.93 Å and 2 K at 3.29 to 3.51 Å. The shortest Eu–Ge distance is 3.43 Å and K–Ge 3.88 Å.", "Formation energy: −1.147 eV per atom, from bcc K (space group Im-3m), bcc Eu (space group Im-3m, antiferromagnetic in PBEsol), Ge (space group Fd-3m) and orthorhombic S₈ (space group Fddd).", "A moment of about 6 μB marks Eu as trivalent, or nearly so. The real trivalent ion has no moment in its ground state, since its orbital moment, which is left out here, cancels its spin. Functionals also tend to put its one empty majority-spin 4f level too low, which can make a gap far too narrow.", "Magnetism: undecided, since the lowest states are too close to rank with confidence. One has opposed spins and no net moment, and the results here are for another, which is ferromagnetic, with a net moment of 6.03 μB per formula unit (μ₀M = 0.397 T). The moments within atomic spheres, whose radii are about 0.4 of each atom's shortest bond and so grow with it, are Eu 6.36, S1 −0.06, S2 −0.04, S3 −0.09, S4 −0.09 μB.", "This is the lowest state found from 11 collinear starts. On the structure relaxed from parallel spins, rougher runs with fewer k-points give the states these energies in meV per Eu, by the share of Eu–Eu pairs that are opposed: parallel, 0; none at 4.36 Å, none at 5.12 Å and all at 8.12 Å, +2.7; 1/4 at 4.36 Å, 1/4 at 5.12 Å and 1/4 at 8.12 Å, +10.4; none at 4.36 Å, all at 5.12 Å and none at 8.12 Å, +15.1; all at 4.36 Å, none at 5.12 Å and all at 8.12 Å, +21. With the full k-points, and relaxed only where that promised a gain, the best other state lies 2.8 meV per Eu higher. The list leaves out further states, from +17.1 up.", "Band gap (PBEsol): none, as the valence and conduction bands overlap, by at least 0.18 eV. The density of states at the Fermi level, averaged over about 0.1 eV, is 0.99 per eV per atom. Its spin polarisation is 92%, in favour of the majority spin. It is on the verge of being a half-metal, and isn't counted as one: the minority spin has a gap of 2.39 eV, with the Fermi level within 0.05 eV of its lower edge. But PBEsol puts europium's filled 4f states too high, which often closes a gap, and makes what is said of the two spins unreliable. The electrons here nearly fill whole bands, so the real crystal may well be a semiconductor."], "on_the_method": {"caveats": ["A moment of about 6 μB marks Eu as trivalent, or nearly so. The real trivalent ion has no moment in its ground state, since its orbital moment, which is left out here, cancels its spin. Functionals also tend to put its one empty majority-spin 4f level too low, which can make a gap far too narrow.", "The density of states at the Fermi level, averaged over about 0.1 eV, is 0.99 per eV per atom. Its spin polarisation is 92%, in favour of the majority spin. It is on the verge of being a half-metal, and isn't counted as one: the minority spin has a gap of 2.39 eV, with the Fermi level within 0.05 eV of its lower edge. But PBEsol puts europium's filled 4f states too high, which often closes a gap, and makes what is said of the two spins unreliable."]}}, "run_times": {"this_calculation": ["PBEsol single point (14 atoms, 24 k-points, spin-polarised): 44 s on 4 vCPUs (Intel Xeon).", "PBEsol single point, 17 runs (spin-polarised): from 14 s (14 atoms, 96 k-points, light settings) to 8.8 min (56 atoms, 24 k-points, light settings) on 16 vCPUs, summing to 26 min.", "PBEsol single point (56 atoms, 72 k-points, spin-polarised): 65 min on 32 vCPUs (AMD EPYC).", "PBEsol relaxation (14 atoms, 96 k-points, spin-polarised, 9 steps): 3.5 min on 16 vCPUs (AMD EPYC).", "PBEsol relaxation (56 atoms, 32 k-points, spin-polarised, 9 steps): 1.8 h on 32 vCPUs (AMD EPYC).", "PBEsol relaxation, with its SCF unconverged (56 atoms, 32 k-points, spin-polarised): 19 min on 16 vCPUs (AMD EPYC).", "PBEsol single point, with its SCF unconverged (56 atoms, 72 k-points, spin-polarised): 52 min on 16 vCPUs (AMD EPYC).", "PBEsol single point with band energies, 3 runs (14 atoms, 288 k-points, spin-polarised): from 45 s (bands at 10 k-points) to 3.2 min (bands at 216 k-points) on 16 vCPUs, summing to 6.6 min.", "Together these used 121 vCPU-hours."]}}